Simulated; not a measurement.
{"subject": "Diffusion of one Pt adatom on Rh(110)", "series": ["Adatoms on Rh(110), in which the adatom changes", "Pt adatoms on metals' fcc (110) faces, in which the substrate's metal changes"], "substrate": "The cell has Rh₈₄ and one adatom, in 10.69 × 11.34 Å at 90°, and is 23.5 Å high. It was cut from the fcc crystal (a = 3.780 Å in PBEsol), with close-packed rows along x, and its lowest 36 atoms are held. The clean slab was relaxed in each semilocal method, also from one random shake, which found nothing lower by over 0.02 eV. No other reconstruction was tried, whatever the real face does.", "method": {"PBEsol": "Plane-wave PAW in the DFT code, with a cutoff of 420 eV (the middle of a smooth one), 3 × 3 k-points centred on Γ, Gaussian smearing of 0.15 eV extrapolated to zero, and a dipole correction. Sites and saddles were run without spin, unless a test of each found a lower magnetic state. Each site and saddle is converged to 0.03 eV/Å on DFT's own forces, and each saddle's DFT curvature along its path is negative or nearly zero, unless a doubt says otherwise. Forces had an SCF tolerance of 1e-6 eV an atom, which is looser than the default. Each energy had the default, and the program's search for lower electronic states. In a magnetic slab that search keeps the order of the slab's moments.", "r²SCAN+rVV10": "Converged in the same way at its own lattice constant (+0.2%), with a cutoff of 570 eV. Its points began at PBEsol's, and it had no search of its own for other sites or paths.", "RPBE": "Converged in the same way at its own lattice constant (+1.9%), with a cutoff of 420 eV. Its points began at PBEsol's, and it had no search of its own for other sites or paths.", "search": "The learned potential PET-MAD-S v1.6.0, corrected to this case's 27 PBEsol points, proposed the structures. From 7 unlike places it found 1 site and traced 2 paths between sites, and 2 exchanges with one surface atom, of which DFT followed the lowest if it came within about 0.6 eV of the hops. Every energy here is DFT's, but which sites a saddle joins, and the stability of each point in other directions, rest on that corrected potential.", "left_out": "The energies have no zero-point or thermal part, and no spin–orbit coupling. The cell is neutral, and the surface has no defects but those named."}, "known_errors": ["Against 87 measured barriers on flat faces, mostly of metals, r²SCAN+rVV10's median error is 26% (0.08 eV), more often too high than too low, which misses our mark of 20%. Between cases that share an adatom or a substrate and differ by over 0.1 eV, it has the right order in 169 of 186 pairs, with a mean error of 47% of the mean difference. The measurements have errors too, and those of different laboratories sometimes differ severalfold. On the 67 that all three have, the median errors are 25% in r²SCAN+rVV10, 26% in PBEsol and 19% in RPBE.", "Against 26 measured adsorption energies of metal atoms, nearly all on metals, r²SCAN+rVV10's median error is 26% (0.53 eV; always guessing the measured median gives 15%), and it binds too strongly in 21. That misses our mark of 10%.", "A harder search from other starts, begun on another potential, was made for 24 random cases of this sort. It changed none of 31 barriers by over 0.03 eV, and 2 more had a value in only one of the searches. Rearranged structures are only met by chance, and it met one over 0.1 eV below the usual search's lowest in 1 of those cases. In one its lowest site was 1.6 eV (20%) higher.", "In 15 random cases on flat metals, two more layers with a finer k-mesh and more vacuum changed barriers by a mean of 0.01 eV (2% of their mean size) and at most 0.03 eV, and adsorption energies by a mean of 0.04 eV (1% or less of their mean size) and at most 0.14 eV. In 1 case the larger cell gave no barrier. In one more the two cells' lowest sites were unlike structures, 2.8 eV apart.", "In 11 random cases on flat metals, a wider cell changed barriers by a mean of 0.01 eV (3% of their mean size) and at most 0.07 eV, and adsorption energies by a mean of 0.04 eV (1% of their mean size) and at most 0.11 eV. In one more the two cells' lowest sites were unlike structures, 1.1 eV apart."], "meanings": "An adsorption energy is from the clean slab and the free atom, and is negative where the atom binds. A barrier for hopping is the highest saddle on the lowest route that was found from the adatom's lowest site to a copy of it, less that site's energy. A structure counts as rearranged, and not as a site, if an atom of the slab has left its place, or if the adatom lies over 2 Å below where it would touch the slab from above (by covalent radii). In an exchange the adatom takes a surface atom's place, and that atom becomes the adatom. Its barrier also counts from the lowest site.", "doubts": ["Some of these results are doubtful; see the notes after them."], "energies_eV": {"barrier for hopping, in the easiest direction": {"PBEsol": 0.819, "r²SCAN+rVV10": 0.765, "RPBE": 0.699}, "barrier for hopping, in any other direction": {"PBEsol": 1.67, "r²SCAN+rVV10": 1.597, "RPBE": 1.275}, "barrier for exchange with a surface atom": {"PBEsol": 0.968, "r²SCAN+rVV10": 0.838, "RPBE": 0.869}, "adsorption energy": {"PBEsol": -6.299, "r²SCAN+rVV10": -5.959, "RPBE": -4.87}}, "agreement_between_methods": ["The barrier for hopping spans 0.120 eV among these 3 methods, or 16% of their mean size.", "The adsorption energy spans 1.429 eV among these 3 methods, or 25% of their mean size.", "Of the easiest hop and exchange, the easiest hop is lower in PBEsol, r²SCAN+rVV10 and RPBE.", "They agree on the sign of each energy that more than one of them gives."], "rates_per_second": {"about": "At 25, 100, 250 and 400 °C, for crossing one copy of that saddle from the site that its barrier counts from, by transition-state theory with no tunnelling or recrossing. Every method takes PBEsol's prefactors, which treat the adatom alone, on a held slab, as a quantum harmonic oscillator. The prefactors haven't been checked against measurements, and an error of 0.1 eV in a barrier changes a rate 49-fold at 25 °C and 5.6-fold at 400 °C.", "hopping, in the easiest direction": {"prefactor": "1.5e12, 1.5e12, 1.5e12, 1.5e12 (from vibrations of 1.7, 3.0 and 4.0 THz at the site, and 3.4 and 4.0 THz across the saddle)", "PBEsol": "2.2e-2, 1.3e1, 1.9e4, 1.1e6", "r²SCAN+rVV10": "1.8e-1, 7.0e1, 6.4e4, 2.8e6", "RPBE": "2.3e0, 5.5e2, 2.8e5, 8.8e6", "fastest_over_slowest": "1.1e2, 42, 14, 7.9"}, "hopping, in any other direction": {"prefactor": "1.7e12, 1.7e12, 1.7e12, 1.7e12 (from vibrations of 1.7, 3.0 and 4.0 THz at the site, and 2.8 and 4.3 THz across the saddle)", "PBEsol": "1.0e-16, 4.8e-11, 1.4e-4, 5.4e-1", "r²SCAN+rVV10": "1.7e-15, 4.6e-10, 7.1e-4, 1.9e0", "RPBE": "4.8e-10, 1.0e-5, 9.0e-1, 4.9e2", "fastest_over_slowest": "4.8e6, 2.2e5, 6.4e3, 9.1e2"}, "exchange with a surface atom": {"prefactor": "1.5e12, 1.5e12, 1.5e12, 1.5e12 (assumed to be that for hopping in the easiest direction, so these rates may be tenfold off or more)", "PBEsol": "6.5e-5, 1.3e-1, 7.1e2, 8.5e4", "r²SCAN+rVV10": "1.0e-2, 7.2e0, 1.3e4, 8.0e5", "RPBE": "3.1e-3, 2.8e0, 6.4e3, 4.7e5", "fastest_over_slowest": "1.6e2, 57, 18, 9.4"}}, "routes_in_PBEsol": {"barrier for hopping, in the easiest direction": "The route runs along the close-packed rows. On the corrected potential the route has 1 move, of 2.7 Å, and advances by (-2.7, 0.0) Å.", "barrier for hopping, in any other direction": "The route runs across the close-packed rows. On the corrected potential the route has 1 move, of 3.8 Å, and advances by (0.0, 3.8) Å.", "barrier for exchange with a surface atom": "On the corrected potential the Rh atom that is pushed out ends 4.7 Å from where the adatom was, across the close-packed rows."}, "sites_and_saddles_in_PBEsol": {"lowest site": {"place": "a hollow of the trough", "nearest_neighbours_A": "1 Rh at 2.57, 4 Rh at 2.63", "height_over_the_clean_slab's_outermost_atom_A": 1.28, "most_displaced_atom_of_the_slab": "Rh, by 0.09 Å", "adatom's_Bader_charge_e": -0.31, "adatom's_Hirshfeld_moment_muB": 0.0, "change_in_the_work_function_eV": 0.08, "atoms_around_the_adatom_A": "Pt 0.00 0.00 0.00; Rh 0.00 0.00 -2.57; Rh -1.35 1.88 -1.25; Rh -1.35 -1.88 -1.25; Rh 1.35 1.88 -1.25; Rh 1.35 -1.88 -1.25; Rh -2.68 0.00 -2.49; Rh 2.68 0.00 -2.49"}, "saddle of the hop in the easiest direction": {"energy_over_the_lowest_site_eV": 0.819, "place": "a long bridge, in the trough", "nearest_neighbours_A": "2 Rh at 2.44, 2 Rh at 2.77", "height_over_the_clean_slab's_outermost_atom_A": 1.28, "most_displaced_atom_of_the_slab": "Rh, by 0.19 Å", "adatom's_Bader_charge_e": -0.28, "adatom's_Hirshfeld_moment_muB": 0.0, "change_in_the_work_function_eV": 0.04, "adatom's_rough_share_of_the_motion_along_the_path": 0.96, "atoms_around_the_adatom_A": "Pt 0.00 0.00 0.00; Rh 0.00 -2.08 -1.28; Rh 0.00 2.08 -1.28; Rh -1.32 0.00 -2.44; Rh 1.32 0.00 -2.44; Rh 2.67 -1.91 -1.25; Rh 2.67 1.91 -1.25; Rh -2.67 -1.91 -1.25; Rh -2.67 1.91 -1.25"}, "saddle of the hop in another direction": {"energy_over_the_lowest_site_eV": 1.67, "place": "a short bridge, on a row", "nearest_neighbours_A": "2 Rh at 2.41", "height_over_the_clean_slab's_outermost_atom_A": 1.96, "most_displaced_atom_of_the_slab": "Rh, by 0.13 Å", "adatom's_Bader_charge_e": -0.26, "adatom's_Hirshfeld_moment_muB": 0.0, "change_in_the_work_function_eV": -0.04, "adatom's_rough_share_of_the_motion_along_the_path": 1.0, "atoms_around_the_adatom_A": "Pt 0.00 0.00 0.00; Rh 1.46 0.03 -1.92; Rh -1.46 0.03 -1.92; Rh 0.00 -1.83 -3.15; Rh 0.00 1.90 -3.15; Rh 1.33 -3.75 -1.96; Rh -1.33 -3.75 -1.96"}, "saddle of the exchange": {"energy_over_the_lowest_site_eV": 0.968, "nearest_neighbours_A": "2 Rh at 2.49, 1 Rh at 2.57, 1 Rh at 2.73, 1 Rh at 2.81", "height_over_the_clean_slab's_outermost_atom_A": 0.97, "most_displaced_atom_of_the_slab": "Rh, by 1.01 Å, with its neighbours 1 Rh at 2.48, 1 Pt at 2.49, 1 Rh at 2.50, 1 Rh at 2.75, 1 Rh at 2.81, 1 Rh at 2.86 Å", "adatom's_Bader_charge_e": -0.31, "adatom's_Hirshfeld_moment_muB": 0.0, "change_in_the_work_function_eV": 0.12, "adatom's_rough_share_of_the_motion_along_the_path": 0.45, "atoms_around_the_adatom_A": "Pt 0.00 0.00 0.00; Rh -0.56 -2.38 -0.46; Rh 0.86 0.42 -2.30; Rh -0.52 2.33 -0.96; Rh 2.07 -1.51 -0.94; Rh -1.81 0.36 -2.12; Rh 2.14 2.25 -0.93; Rh -3.14 -1.56 -0.95; Rh -0.51 -1.51 -3.50; Rh -3.18 2.28 -0.95; Rh 3.50 0.38 -2.14; Rh 0.85 -3.41 -2.24"}, "end of the exchange": {"nearest_neighbours_A": "1 Rh at 2.62, 1 Rh at 2.64, 1 Rh at 2.66, 2 Rh at 2.68, 1 Rh at 2.69, 1 Rh at 2.70, 1 Rh at 2.71", "height_over_the_clean_slab's_outermost_atom_A": 0.09, "most_displaced_atom_of_the_slab": "Rh, by 2.67 Å, with its neighbours 1 Rh at 2.53, 1 Rh at 2.56, 1 Rh at 2.58, 1 Rh at 2.61, 1 Pt at 2.62 Å", "place": "in the place of the atom that it pushed out", "adatom's_Bader_charge_e": -0.3, "adatom's_Hirshfeld_moment_muB": 0.0, "change_in_the_work_function_eV": -0.02, "atoms_around_the_adatom_A": "Pt 0.00 0.00 0.00; Rh 1.40 -1.89 1.16; Rh -1.31 1.90 -1.28; Rh -1.34 -1.88 -1.31; Rh -2.68 0.02 -0.08; Rh 1.36 1.91 -1.30; Rh 0.02 0.02 -2.69; Rh 1.36 -1.88 -1.37; Rh 2.71 -0.02 -0.05; Rh 0.01 -3.73 -0.06; Rh -2.66 0.02 -2.66; Rh 2.69 0.02 -2.68; Rh 0.02 3.80 -0.09"}}, "clean_surface": {"work_function_eV": {"PBEsol": 4.78, "r²SCAN+rVV10": 4.71, "RPBE": 4.5}, "top_layer's_d_band_centre_from_the_Fermi_level_eV": {"PBEsol": {"Rh": -1.75}}, "largest_Hirshfeld_moment_of_an_atom_muB": {"PBEsol": 0.0, "r²SCAN+rVV10": 0.97, "RPBE": 0.0}}, "free_atom": {"moment_muB": {"PBEsol": 2.0, "r²SCAN+rVV10": 2.0, "RPBE": 2.0}, "has_fractional_occupations_in": ["PBEsol"]}, "notes_on_the_results": {"doubts": ["The clean slab is magnetic in r²SCAN+rVV10 (up to 0.97 μB on an atom), but not in PBEsol and RPBE. That magnetism may be an error of the functional, which its values then carry."]}, "run_times": ["r²SCAN+rVV10 relaxation of a bulk metal in the DFT code (1 atoms): 9 s on 8 vCPUs (AMD EPYC).", "r²SCAN+rVV10 relaxation of a clean slab (84 atoms): 2,043 s on 16 vCPUs (AMD EPYC).", "PBEsol relaxation of a bulk metal in the DFT code (1 atoms): 8 s on 8 vCPUs (AMD EPYC).", "PBEsol relaxation of a clean slab, 2 runs (84 atoms): 88 to 456 s each on 16 vCPUs (AMD EPYC).", "search for sites and paths on the learned potential PET-MAD-S v1.6.0 (85 atoms): 139 s on 8 vCPUs (Intel Xeon).", "PBEsol single points that steer the search in the DFT code, 5 runs (85 atoms): 13 to 19 s each on one H100.", "search for sites and paths on the learned potential PET-MAD-S v1.6.0, corrected to the DFT points so far, 2 runs (85 atoms): 310 to 327 s each on 8 vCPUs (Intel Xeon).", "PBEsol points that settle a minimum, and its search for lower states, in the DFT code, 2 runs (85 atoms): 30 to 39 s each on one H100.", "PBEsol points that settle a saddle, and its search for lower states, in the DFT code, 4 runs (85 atoms): 38 to 79 s each on one H100.", "PBEsol single point of a clean slab, with the search for lower states, in the DFT code (84 atoms): 378 s on 16 vCPUs (AMD EPYC).", "PBEsol states of a free atom in the DFT code (1 atoms): 16 s on 8 vCPUs (AMD EPYC).", "PBEsol single points for the adatom's vibrations in the DFT code, 3 runs (85 atoms): 21 to 27 s each on one H100.", "r²SCAN+rVV10 single point of a clean slab, with the search for lower states, in the DFT code (84 atoms): 1,263 s on 16 vCPUs (Intel Xeon).", "r²SCAN+rVV10 states of a free atom in the DFT code (1 atoms): 323 s on 8 vCPUs (AMD EPYC).", "r²SCAN+rVV10 points that settle a minimum, and its search for lower states, in the DFT code (85 atoms): 57 s on one H100.", "r²SCAN+rVV10 points that settle a saddle, and its search for lower states, in the DFT code, 3 runs (85 atoms): 68 to 96 s each on one H100.", "RPBE relaxation of a bulk metal in the DFT code (1 atoms): 8 s on 8 vCPUs (AMD EPYC).", "RPBE relaxation of a clean slab, 2 runs (84 atoms): 84 to 387 s each on 16 vCPUs (AMD EPYC).", "RPBE single point of a clean slab, with the search for lower states, in the DFT code (84 atoms): 395 s on 16 vCPUs (AMD EPYC).", "RPBE states of a free atom in the DFT code (1 atoms): 24 s on 8 vCPUs (AMD EPYC).", "RPBE points that settle a minimum, and its search for lower states, in the DFT code (85 atoms): 40 s on one H100.", "RPBE points that settle a saddle, and its search for lower states, in the DFT code, 3 runs (85 atoms): 41 to 46 s each on one H100."]}